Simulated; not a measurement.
{"formula": "Au(H5O2)(NO3)4·H2O", "space_group": "C2/c", "property": "effective masses", "method": {"name": "r²SCAN+rVV10 without spin–orbit coupling or phonons, as the bare bands' conductivity masses, averaged over each edge's carriers at 300 K", "program": "The DFT code and BoltzTraP2 26.3.1"}, "notes": ["A carrier's mass is the harmonic mean over directions.", "The distance to the next band is the least at one k-point, among the states within 0.1 eV of the edge.", "A density-of-states mass gives the effective density of states at 300 K, and can lie under the conductivity mass where a band isn't parabolic.", "Spin–orbit coupling on its heavy atoms can change the masses markedly.", "Values are capped at 50 mₑ. A heavier mass is only rough, and the interpolation's noise can make it far too light.", "Coordinates of k are in the reciprocal axes of the conventional cell.", "The remaining notes are on the crystal's structure and ground state.", "In a crystal of molecules, the gap in r²SCAN+rVV10 was typically 35 to 45% narrower than by G₀W₀ in our tests."], "values": {"electron_mass_mₑ": "over 50", "electron_masses_by_direction_mₑ": {"along a": 43, "along b": "over 50", "normal to the ab plane": "over 50"}, "electron_density_of_states_mass_mₑ": 25, "effective_density_of_conduction_states_at_300_K_per_cm3": 3.2e+21, "conduction_bottom_at": "zone-boundary point k = (1, 0, 0)", "distance_to_the_next_conduction_band_eV": 0.0, "hole_mass_mₑ": 25, "hole_masses_by_direction_mₑ": {"at 17° from the normal to the ab plane": 15, "at 17° from a": 33, "along b": 45}, "hole_density_of_states_mass_mₑ": 12, "effective_density_of_valence_states_at_300_K_per_cm3": 1.1e+21, "valence_top_at": "Γ", "distance_to_the_next_valence_band_eV": 0.0}, "structure": {"cell": {"a": 11.919, "b": 8.364, "c": 12.102, "beta": 117.28}, "sites": [["Au", "4c", 0.25, 0.25, 0], ["N", "8f", 0.0465, 0.4697, 0.8975], ["N", "8f", 0.2192, 0.1986, 0.7561], ["H", "4a", 0, 0, 0], ["H", "8f", 0.0468, 0.087, 0.3873], ["H", "8f", 0.071, 0.2436, 0.2639], ["H", "8f", 0.1395, 0.114, 0.5335], ["O", "4e", 0, 0.1746, 0.25], ["O", "8f", 0.0638, 0.4935, 0.1668], ["O", "8f", 0.0678, 0.3119, 0.9033], ["O", "8f", 0.0807, 0.0387, 0.4719], ["O", "8f", 0.1341, 0.4395, 0.4535], ["O", "8f", 0.1472, 0.0991, 0.7589], ["O", "8f", 0.2165, 0.2076, 0.1455], ["O", "8f", 0.2424, 0.2253, 0.6687]], "relaxed_in": "r²SCAN+rVV10", "starting_structure": "a calculated one from the Materials Project"}, "ground_state": {"method": "r²SCAN+rVV10", "program": "dft", "energy_above_hull_meV_per_atom": 0, "magnetic_order": "none"}, "notes_on_the_results": {"notes": ["Electrons, whose edge lies at the zone-boundary point k = (1, 0, 0): 43.1 mₑ along a, 85 along b and 690 normal to the ab plane, with a harmonic mean of 82. Their density-of-states mass, with all bands and valleys, is 25.1 mₑ. At the edge's own wavevector, the next band lies 0.01 eV higher. Among the states within 0.1 eV of the edge, that vertical distance falls to zero."], "on_the_method": {"known_error": "We have no test on crystals of molecules or on bands as narrow as its electrons' and holes', whose masses depend strongly on the functional, and whose real carriers often hop as small polarons."}}, "run_times": {"this_property": ["r²SCAN+rVV10 single point with band energies, 4 runs (54 atoms, 24 k-points): from 12 s (bands at 39 k-points) to 87 s (bands at 320 k-points) on 16 vCPUs (AMD EPYC), summing to 3.1 min.", "BoltzTraP2, band interpolation and Boltzmann transport (54 atoms, 8 bands, 75 irreducible k-points): 5 s on 4 vCPUs (AMD EPYC).", "Together these used 49 vCPU-minutes."]}}